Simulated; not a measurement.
{"formula": "BaSrZnTe3", "space_group": "Pnma", "property": "spin–orbit splittings at the band edges", "method": {"name": "r²SCAN with spin–orbit coupling", "program": "dft", "known_error": "In our tests on 11 semiconductors with no atom heavier than tellurium, r²SCAN's split-off energies were typically 5% under the measured ones (in Carrier and Wei, arXiv:cond-mat/0403409), while its gaps are usually too narrow, and its spin splittings have had only one test against measurement (Sakano et al., arXiv:1205.3005)."}, "notes": ["The bands, and so the gap, were made self-consistent with spin–orbit coupling, with no atom moved.", "The crystal has an inversion, which with time reversal keeps every level twofold, so no band's spins are split.", "The remaining notes are on the crystal's structure and ground state.", "The gap in r²SCAN+rVV10 is typically 20 to 30% too narrow, by our tests.", "With spin–orbit coupling a gap in r²SCAN+rVV10 is usually too narrow, so it needn't be nearer the real one than the gap without."], "caution": "Some of these results are doubtful; see the notes after them.", "values": {"r²SCAN_gap_without_the_coupling_eV": 1.72, "r²SCAN_gap_with_the_coupling_eV": 1.47, "valence_top_at": "Γ", "conduction_bottom_at": "Γ", "valence_spin_splitting_meV": 0, "valence_spin_splitting_coefficient_α_eV_Å": 0, "conduction_spin_splitting_meV": 0, "conduction_spin_splitting_coefficient_α_eV_Å": 0}, "structure": {"cell": {"a": 9.917, "b": 4.608, "c": 17.998}, "sites": [["Ba", "4c", 0.0797, 0.25, 0.206], ["Sr", "4c", 0.2763, 0.25, 0.9581], ["Zn", "4c", 0.1418, 0.25, 0.6347], ["Te", "4c", 0.1866, 0.25, 0.78], ["Te", "4c", 0.3683, 0.25, 0.559], ["Te", "4c", 0.4969, 0.25, 0.1017]], "relaxed_in": "r²SCAN+rVV10", "starting_structure": "a calculated one from the Open Quantum Materials Database"}, "ground_state": {"method": "r²SCAN+rVV10", "program": "dft", "energy_above_hull_meV_per_atom": 39, "magnetic_order": "none"}, "notes_on_the_results": {"notes": ["Without the coupling, the valence edge at Γ has three levels within 38 meV. With it, the second pair of levels there lies 24 meV lower than the first, and the third 330 meV lower. The closest fit to one threefold level has a split-off energy of 317 meV. That doesn't count as a value, since without the coupling another level lies only 155 meV beyond them, and may be among those pairs.", "Without the coupling, the conduction edge isn't a threefold level that lies clear of the other bands, so it gets no split-off energy.", "The remaining notes are on the crystal's structure and ground state.", "The ground state's band edges weren't searched for again with spin–orbit coupling, so its gap with that may be too wide."]}, "run_times": {"this_property": ["r²SCAN single point (24 atoms, 12 k-points): 18 s on 4 vCPUs (AMD EPYC).", "r²SCAN single point (24 atoms, 60 k-points): 14 s on 16 vCPUs (AMD EPYC).", "r²SCAN single point with band energies (24 atoms, 12 k-points, bands at 36 k-points): 24 s on 16 vCPUs (AMD EPYC).", "r²SCAN single point with band energies (24 atoms, 12 k-points, bands at 4 k-points): 25 s on 4 vCPUs (Intel Xeon).", "r²SCAN+SOC single point with band energies (24 atoms, 12 k-points, with a search for the band edges over many further k-points): 42 s on 16 vCPUs (AMD EPYC).", "Together these used 24 vCPU-minutes."]}}